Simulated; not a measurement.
{"formula": "CaHfO3", "space_group": "R-3", "property": "refractive index and optical absorption", "method": {"name": "r²SCAN by independent particles, moved to HSE06's gap, without excitons, local fields, phonons or spin–orbit coupling", "program": "dft", "known_error": "In our tests on 54 crystals with direct gaps over 1.2 eV, it missed the refractive index measured below the gap by 3% on average, while Abbe numbers were about a quarter too high, and absorption near the edge was often only half the measured."}, "notes": ["The onsets share the error of HSE06's gap. In our tests on 19 crystals other than halides to which it gave over 6 eV, HSE06 missed the measured gap, mostly an edge of absorption, by 0.65 eV on average, and was usually too narrow.", "The remaining notes are on the crystal's structure and ground state.", "The gap in r²SCAN is typically 20 to 30% too narrow, by our tests."], "caution": "The crystal's structure or ground state is in some doubt; see the notes after the results.", "values": {"refractive_index_at_long_wavelengths": 1.9, "electronic_permittivity": 3.59, "refractive_index_at_589_nm": 1.92, "refractive_index_at_589_nm_by_polarisation": {"across c": 1.94, "along c": 1.88}, "birefringence_at_long_wavelengths": 0.056, "birefringence_at_589_nm": 0.06, "abbe_number": 48, "onset_of_direct_absorption_at_1_per_μm_eV": 6.84, "onset_above_band_gap_eV": 0.16, "onset_of_direct_absorption_at_10_per_μm_eV": 6.95, "direct_absorption_at_589_nm_per_μm": 0, "efficiency_of_an_ideal_solar_cell_0.5_μm_thick_by_direct_absorption_percent": 0.0}, "structure": {"cell": {"a": 5.541, "c": 15.222}, "sites": [["Ca", "6c", 0, 0, 0.1382], ["Hf", "6c", 0, 0, 0.3495], ["O", "18f", 0.0204, 0.3912, 0.9235]], "relaxed_in": "r²SCAN", "starting_structure": "a calculated one from the Open Quantum Materials Database"}, "ground_state": {"method": "r²SCAN", "program": "dft", "energy_above_hull_meV_per_atom": 31, "magnetic_order": "none"}, "notes_on_the_results": {"notes": ["Every transition is moved up by 1.02 eV, which makes the least direct gap 6.75 eV, as in HSE06. The band gap in HSE06 is 6.67 eV, and without phonons nothing is absorbed between the two.", "The transition across r²SCAN's least direct gap, at Γ, is weak: its Kane energy 2|p|²/m is 0.61 eV, as a mean over polarisations (0.00 across c and 1.8 along c). The first transition at that point whose mean Kane energy is 1 eV or more lies 0.09 eV higher.", "The polarisations' onsets lie close together: their spread, from where one reaches 1 per μm to where all do, is 0.03 eV.", "Up to 14 eV, the mean ε₂, smoothed, has peaks of 5.5 at 8.3 eV, 5.2 at 11.3 eV and 4.7 at 12.7 eV.", "The remaining notes are on the crystal's structure and ground state.", "The crystal lies 31 meV per atom above another structure of this formula, one from the Materials Project in space group Pnma."]}, "run_times": {"this_property": ["HSE06 single point with band energies (10 atoms, 50 k-points, bands at 3 k-points): 14 s on 16 vCPUs (AMD EPYC).", "r²SCAN single point with independent-particle optics, 2 runs (10 atoms, 5×5×5 k-mesh): 9 s (1 k-point for the optics, 41 empty bands) and 4.7 min (52 empty bands) on 4 vCPUs (AMD EPYC).", "Together these used 23 vCPU-minutes."]}}